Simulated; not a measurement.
{"subject": "Diffusion of one B adatom on bare GaN(10-10)", "series": ["Adatoms on bare GaN(10-10), in which the adatom changes", "B adatoms on bare faces of compounds and semiconductors, in which the substrate changes"], "substrate": "The cell has Ga₄₈N₄₈ and one adatom, in 10.85 × 10.35 Å at 118°, and is 24.6 Å high. The slab was cut from the bulk crystal, with 4 bilayers and a bare, relaxed back. The lowest 2 are held. Its lattice constants are r²SCAN+rVV10's. The clean slab was relaxed in each semilocal method, also from one random shake, which found nothing lower by over 0.02 eV.", "method": {"r²SCAN+rVV10": "Plane-wave PAW in the DFT code, with a cutoff of 510 eV (the middle of a smooth one), 2 × 2 k-points centred on Γ, Gaussian smearing of 0.01 eV extrapolated to zero, and a dipole correction. Spin is collinear, with a free moment. Each site and saddle is converged to 0.03 eV/Å on DFT's own forces, and each saddle's DFT curvature along its path is negative or nearly zero, unless a doubt says otherwise. Forces had an SCF tolerance of 1e-6 eV an atom, which is looser than the default. Each energy had the default, and the program's search for lower electronic states.", "rev-vdW-DF2": "Converged in the same way in the same cell, with a cutoff of 510 eV. Its points began at r²SCAN+rVV10's, and it had no search of its own for other sites or paths.", "PBEsol": "Converged in the same way in the same cell, with a cutoff of 510 eV. Its points began at r²SCAN+rVV10's, and it had no search of its own for other sites or paths.", "HSE06+D3(BJ)": "Single points on r²SCAN+rVV10's structures, at 510 eV, with the search for lower electronic states. D3 has its published weights, under which its coefficients can jump along a path, so the barriers are HSE06's without it. Only each route's highest saddle was repeated.", "search": "The learned potential PET-MAD-S v1.6.0 and then PET-OMat-S v1.0.0, corrected to this case's 116 r²SCAN+rVV10 points, proposed the structures. From 18 unlike places it found 13 sites and traced 24 paths between sites. Exchange with the surface's atoms isn't covered. Every energy here is DFT's, but which sites a saddle joins, and the stability of each point in other directions, rest on that corrected potential. Its last rounds also let routes stop at minima beneath the surface that lie above the lowest site, and those then count among its sites.", "left_out": "The energies have no zero-point or thermal part, and no spin–orbit coupling. The cell is neutral, and the surface has no defects but those named."}, "known_errors": ["Against 87 measured barriers on flat faces, mostly of metals, r²SCAN+rVV10's median error is 26% (0.08 eV), more often too high than too low, which misses our mark of 20%. Between cases that share an adatom or a substrate and differ by over 0.1 eV, it has the right order in 169 of 186 pairs, with a mean error of 47% of the mean difference. The measurements have errors too, and those of different laboratories sometimes differ severalfold. Only 9 of them aren't on metals (Ge(001), Si(001), TiO2(110), graphene), and there the median error is 31% (0.09 eV), or 26% in PBEsol.", "Against 26 measured adsorption energies of metal atoms, nearly all on metals, r²SCAN+rVV10's median error is 26% (0.53 eV; always guessing the measured median gives 15%), and it binds too strongly in 21. That misses our mark of 10%.", "A harder search from other starts, begun on another potential, was made for 19 random cases of this sort (4 slower ones, on the less symmetric faces above all, had not ended, and may do worse). It changed 1 of 18 barriers by over 0.03 eV (+0.12 eV), and 3 more had a value in only one of the searches. Rearranged structures are only met by chance, and it met one over 0.1 eV below the usual search's lowest in 4 of those cases. In one its lowest site was 0.1 eV (3%) lower.", "Thicker or wider slabs of this sort weren't tried with an adatom."], "meanings": "An adsorption energy is from the clean slab and the free atom, and is negative where the atom binds. A barrier for hopping is the highest saddle on the lowest route that was found from the adatom's lowest site to a copy of it, less that site's energy. A structure counts as rearranged, and not as a site, if an atom of the slab has left its place, or if the adatom lies over 2 Å below where it would touch the slab from above (by covalent radii).", "doubts": ["Some of these results are doubtful; see the notes after them."], "energies_eV": {"barrier for hopping, in the easiest direction": {"r²SCAN+rVV10": 1.405, "rev-vdW-DF2": 1.187, "PBEsol": 1.101, "HSE06": 1.482}, "barrier for hopping, in any other direction": {"r²SCAN+rVV10": 3.52, "rev-vdW-DF2": 3.475, "PBEsol": 3.336, "HSE06": 3.71}, "adsorption energy": {"r²SCAN+rVV10": -4.905, "rev-vdW-DF2": -4.862, "PBEsol": -5.01, "HSE06+D3(BJ)": -4.846}, "adsorption energy in the rearranged structure": {"r²SCAN+rVV10": -7.023}}, "agreement_between_methods": ["The barrier for hopping spans 0.381 eV among these 4 methods, or 29% of their mean size.", "The adsorption energy spans 0.164 eV among these 4 methods, or 3% of their mean size.", "They agree on the sign of each energy that more than one of them gives."], "routes_in_r²SCAN+rVV10": {"barrier for hopping, in the easiest direction": "The route runs along [1-210]. On the corrected potential the route has 3 moves, of 1.9, 1.5 and 1.9 Å, and advances by (2.8, 1.5) Å.", "barrier for hopping, in any other direction": "The route runs across [1-210]. On the corrected potential the route has 5 moves, of 1.9, 2.1, 1.3, 0.4 and 1.1 Å, and advances by (2.5, -4.5) Å."}, "sites_and_saddles_in_r²SCAN+rVV10": {"lowest site": {"nearest_neighbours_A": "1 N at 1.33", "height_over_the_clean_slab's_outermost_atom_A": 0.87, "most_displaced_atom_of_the_slab": "Ga, by 0.53 Å", "adatom's_Bader_charge_e": 0.92, "adatom's_Hirshfeld_moment_muB": 0.06, "cell's_moment_muB": 1.0, "highest_filled_and_lowest_empty_level_at_the_sampled_k_points_from_the_vacuum_eV": {"r²SCAN+rVV10": [-4.99, -3.95], "HSE06+D3(BJ)": [-5.14, -3.55]}, "atoms_around_the_adatom_A": "B 0.00 0.00 0.00; N 0.53 -0.97 -0.73; Ga -0.96 1.77 -0.83; Ga 1.77 0.34 -1.79; Ga -1.25 -1.30 -1.79; N 0.76 1.98 -1.81; N -2.08 0.44 -1.81; Ga 1.54 -2.84 -0.65; N 3.38 0.44 -0.86; N -2.21 -2.59 -0.86; N -1.85 3.40 -0.86; Ga 1.75 3.44 -1.13; Ga -3.84 0.40 -1.13; N -0.80 -1.81 -3.60; N 1.96 -0.32 -3.60"}, "saddle of the hop in the easiest direction": {"energy_over_the_lowest_site_eV": 1.405, "nearest_neighbours_A": "2 N at 1.46, 1 Ga at 2.16", "height_over_the_clean_slab's_outermost_atom_A": 0.62, "most_displaced_atom_of_the_slab": "Ga, by 0.58 Å", "adatom's_Bader_charge_e": 1.59, "adatom's_Hirshfeld_moment_muB": -0.21, "cell's_moment_muB": 1.0, "highest_filled_and_lowest_empty_level_at_the_sampled_k_points_from_the_vacuum_eV": {"r²SCAN+rVV10": [-4.49, -4.04], "HSE06+D3(BJ)": [-4.53, -3.67]}, "adatom's_rough_share_of_the_motion_along_the_path": 0.31, "atoms_around_the_adatom_A": "B 0.00 0.00 0.00; N -1.31 -0.28 -0.58; N 0.95 0.95 -0.58; Ga -0.55 1.01 -1.83; Ga -0.46 -2.26 -0.40; Ga 2.15 -0.85 -0.41; N 1.10 -2.02 -1.59; N -1.44 2.65 -1.59; Ga -3.15 -0.66 -1.35; Ga 2.27 2.28 -1.35; N -0.15 0.29 -3.50; Ga 0.78 -1.44 -3.37; N -1.68 -3.47 -1.45; N 3.83 -0.47 -1.45; Ga -3.20 2.54 -0.88; Ga -0.39 4.07 -0.88"}, "saddle of the hop in another direction": {"energy_over_the_lowest_site_eV": 3.52, "nearest_neighbours_A": "1 Ga at 2.10, 1 Ga at 2.34", "height_over_the_clean_slab's_outermost_atom_A": 1.37, "most_displaced_atom_of_the_slab": "Ga, by 0.20 Å", "adatom's_Bader_charge_e": -0.02, "adatom's_Hirshfeld_moment_muB": 0.37, "cell's_moment_muB": 1.0, "highest_filled_and_lowest_empty_level_at_the_sampled_k_points_from_the_vacuum_eV": {"r²SCAN+rVV10": [-5.48, -4.38], "HSE06+D3(BJ)": [-5.81, -4.05]}, "adatom's_rough_share_of_the_motion_along_the_path": 0.81, "atoms_around_the_adatom_A": "B 0.00 0.00 0.00; Ga 1.39 0.37 -1.52; Ga -1.51 -1.04 -1.46; N 0.37 1.94 -1.38; N 0.25 -1.01 -2.30; N -2.42 0.55 -1.46; Ga -1.30 1.82 -2.24; Ga 1.16 -2.73 -2.18; N 3.10 0.51 -2.28; N 2.86 -2.50 -1.39; Ga -0.08 -0.41 -4.15; N -2.52 -2.50 -2.20"}, "other site 1": {"energy_over_the_lowest_site_eV": 0.841, "nearest_neighbours_A": "1 N at 1.40, 1 N at 1.45, 1 Ga at 2.06", "height_over_the_clean_slab's_outermost_atom_A": 0.8, "most_displaced_atom_of_the_slab": "N, by 1.29 Å, with its neighbours 1 B at 1.45, 1 Ga at 1.86, 1 Ga at 2.07 Å", "adatom's_Bader_charge_e": 1.64, "adatom's_Hirshfeld_moment_muB": 0.01, "cell's_moment_muB": 1.0, "highest_filled_and_lowest_empty_level_at_the_sampled_k_points_from_the_vacuum_eV": {"r²SCAN+rVV10": [-4.57, -4.05]}, "atoms_around_the_adatom_A": "B 0.00 0.00 0.00; N -1.12 0.42 -0.73; N 1.22 0.78 -0.01; Ga 0.12 -1.98 -0.57; Ga 0.21 1.54 -1.65; Ga 2.57 -0.13 -0.89; N 1.65 -1.54 -1.78; Ga -2.70 -0.10 -1.57; N -1.14 -2.97 -1.67; N 0.42 0.87 -3.50; N -0.81 3.19 -1.70; Ga 1.32 -0.88 -3.54; N -3.80 -1.40 -0.79; Ga -2.61 3.05 -1.04"}, "rearranged structure": {"energy_over_the_lowest_site_eV": -2.117, "nearest_neighbours_A": "1 N at 1.41, 2 N at 1.57", "height_over_the_clean_slab's_outermost_atom_A": -0.56, "most_displaced_atom_of_the_slab": "Ga, by 4.09 Å, with its neighbours 1 N at 1.99, 1 Ga at 2.77 Å", "adatom's_Bader_charge_e": 2.22, "adatom's_Hirshfeld_moment_muB": 0.0, "cell's_moment_muB": 1.0, "highest_filled_and_lowest_empty_level_at_the_sampled_k_points_from_the_vacuum_eV": {"r²SCAN+rVV10": [-4.78, -3.99]}, "atoms_around_the_adatom_A": "B 0.00 0.00 0.00; N -0.66 1.22 0.23; N 1.54 -0.02 -0.30; N -0.82 -1.30 -0.30; Ga 1.43 0.64 -2.24; Ga -1.31 -0.85 -2.24; Ga 0.26 2.81 -0.28; Ga -2.50 1.31 -0.28; Ga 2.69 1.44 0.30; Ga -2.67 -1.48 0.30; Ga 2.66 -1.66 -0.28; Ga -0.06 -3.14 -0.29; N 0.38 -0.71 -3.12; N 0.54 2.35 -2.22; N -2.27 0.82 -2.22; N 1.63 -3.01 0.59; N 1.93 3.06 0.55; N -3.62 0.05 0.55; Ga -1.16 2.14 -3.08; Ga 1.31 -2.42 -3.08"}}, "clean_surface": {"band_edges_on_a_Γ_centred_2x2_mesh_from_the_vacuum_eV": {"r²SCAN+rVV10": [-5.87, -3.9], "HSE06+D3(BJ)": [-6.27, -3.46]}, "the_same_at_the_k_points_of_the_adatom's_runs,_which_can_miss_the_edges": {"r²SCAN+rVV10": [-5.87, -3.91], "HSE06+D3(BJ)": [-6.27, -3.46]}}, "free_atom": {"moment_muB": {"r²SCAN+rVV10": 1.0, "rev-vdW-DF2": 1.0, "PBEsol": 1.0, "HSE06+D3(BJ)": 1.0}}, "notes_on_the_results": {"doubts": ["The search in r²SCAN+rVV10 ended with a site or path that DFT hadn't converged and that might change a barrier.", "The search met a structure in which the atom has gone beneath the surface, or displaced or reacted with its atoms, and which is 2.12 eV lower in r²SCAN+rVV10. So any barriers are those of a metastable adatom, and the barrier to that structure, which wasn't calculated, may be lower.", "In r²SCAN+rVV10 a path between sites that is lower than the hop leads down into a rearranged structure, on the corrected potential. It wasn't counted as a hop, so the atom may well sink or react before it hops, and no rates are given."]}, "run_times": ["r²SCAN+rVV10 relaxation of a clean slab (96 atoms): 100 s on 16 vCPUs (AMD EPYC).", "search for sites and paths on the learned potential PET-MAD-S v1.6.0 (97 atoms): 545 s on 8 vCPUs (AMD EPYC).", "r²SCAN+rVV10 single points that steer the search in the DFT code, 24 runs (97 atoms): 48 to 298 s each on 16 vCPUs (AMD EPYC, AMD EPYC 9755, Intel Xeon, Intel Xeon 6975P-C, Intel Xeon Platinum 8259CL, Intel Xeon Platinum 8488C).", "search for sites and paths on the learned potential PET-OMat-S v1.0.0, corrected to the DFT points so far, 6 runs (97 atoms): 866 to 4,936 s each on 8 vCPUs (AMD EPYC, Intel Xeon).", "r²SCAN+rVV10 points that settle a minimum, and its search for lower states, in the DFT code, 3 runs (97 atoms): 326 to 1,139 s each on 16 vCPUs (AMD EPYC, Intel Xeon).", "r²SCAN+rVV10 points that settle a saddle, and its search for lower states, in the DFT code, 9 runs (97 atoms): 292 to 2,070 s each on 16 vCPUs (AMD EPYC, Intel Xeon).", "search for sites and paths on the learned potential PET-OMat-S v1.0.0, corrected to the DFT points so far, 4 runs (97 atoms): 1,703 to 2,154 s each on 16 vCPUs (AMD EPYC, Intel Xeon).", "r²SCAN+rVV10 single point of a clean slab, with the search for lower states, in the DFT code (96 atoms): 75 s on 16 vCPUs (AMD EPYC).", "r²SCAN+rVV10 states of a free atom in the DFT code (1 atoms): 610 s on 8 vCPUs (Intel Xeon).", "r²SCAN+rVV10 single point of a clean slab, for its band edges, in the DFT code (96 atoms): 11 s on one H200.", "r²SCAN+rVV10 single points for the adatom's vibrations in the DFT code, 2 runs (97 atoms): 441 to 443 s each on 16 vCPUs (AMD EPYC 9755, Intel Xeon Platinum 8375C).", "rev-vdW-DF2 relaxation of a clean slab, 2 runs (96 atoms): 28 to 140 s each on 16 vCPUs (AMD EPYC).", "rev-vdW-DF2 single point of a clean slab, with the search for lower states, in the DFT code (96 atoms): 91 s on 16 vCPUs (AMD EPYC).", "rev-vdW-DF2 states of a free atom in the DFT code (1 atoms): 154 s on 8 vCPUs (AMD EPYC 9755).", "rev-vdW-DF2 points that settle a minimum, and its search for lower states, in the DFT code (97 atoms): 408 s on 16 vCPUs (Intel Xeon).", "rev-vdW-DF2 points that settle a saddle, and its search for lower states, in the DFT code, 2 runs (97 atoms): 285 to 1,138 s each on 16 vCPUs (Intel Xeon).", "PBEsol relaxation of a clean slab, 2 runs (96 atoms): 22 to 100 s each on 16 vCPUs (AMD EPYC).", "PBEsol single point of a clean slab, with the search for lower states, in the DFT code (96 atoms): 62 s on 16 vCPUs (AMD EPYC).", "PBEsol states of a free atom in the DFT code (1 atoms): 92 s on 8 vCPUs (AMD EPYC).", "PBEsol points that settle a minimum, and its search for lower states, in the DFT code (97 atoms): 178 s on 16 vCPUs (AMD EPYC).", "PBEsol points that settle a saddle, and its search for lower states, in the DFT code, 2 runs (97 atoms): 217 to 367 s each on 16 vCPUs (AMD EPYC).", "HSE06+D3(BJ) single point of a clean slab, with the search for lower states, in the DFT code (96 atoms): 38 s on one H200.", "HSE06+D3(BJ) states of a free atom in the DFT code (1 atoms): 229 s on 8 vCPUs (Intel Xeon).", "HSE06+D3(BJ) single point of a clean slab, for its band edges, in the DFT code (96 atoms): 11 s on one H200.", "HSE06+D3(BJ) single points, with the search for lower states, in the DFT code (97 atoms): 119 s on one H100."]}